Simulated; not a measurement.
{"material": "Pnma MoGe₂(100) on P6₃/mmc Os(10-10)", "family": "joints between two conductors", "design": {"substrate": "Os", "film": "MoGe2", "fit": 1}, "method": "One abrupt interface between two stoichiometric slabs in vacuum, at 0 K, with the film strained to the substrate. Indices are on the axes of each space group's standard setting. Each crystal was relaxed beforehand in r²SCAN+rVV10 in VASP. The learned potential PET-MAD ranked its faces and endings, and with D3 chose the arrangement, and but for magnetic metals and some other magnets set the film's thinning and inner displacements and each slab's far face, which DFT holds as they are. r²SCAN+rVV10 in our DFT code (PAW, 480 eV, dipole correction) relaxed up to 6 Å on each side of the interface, and the same atoms of each slab alone, for up to three pairs of endings. The values are those of the pair with the highest work of separation less the cost of its two cuts, which is the potential's less what the bare slabs gain in DFT.", "check_against_measurements": {"summary": "The works were compared with published values for 30 pairs. The 6 pairs of solid elements, whose values rest on estimated surface energies, were 0.27 J/m² off (root mean square), but the 24 of a metal on a carbide, nitride or boride, mostly measured as liquid drops and then raised by 28% (the median by which the solid metals' calculated surface energies exceed their liquids' measured surface tensions), were 1.3 J/m² too high on average, and their differences hardly beat predicting none (1.15 against 1.26 J/m²). The work functions of 41 faces, nearly all of elements, were 0.31 eV off, and 0.11 eV too low on average. Works between other compounds, and the distance, are unchecked. About a fifth of the library was added after this comparison: most of its magnets, ordered alloys and semimetals, every crystal of over 24 atoms, and those with Pr, Nd or a noble gas.", "properties": {"work of separation": {"bar": "missed, with an error in a change of 1.18 J/m², against a bar of 0.45 and 1.44 for predicting no change", "least_change_taken_as_resolved": "1.45 J/m²"}, "contact potential": {"bar": "missed, with an error in a change of 0.41 eV, against a bar of 0.30 and 0.82 for predicting no change", "least_change_taken_as_resolved": "0.45 eV"}}}, "warnings": ["Nothing tests how far the two crystals would react in time, or whether this interface could be grown. Other faces, endings or oxygen contents can give very different values."], "substrate": {"formula": "Os", "space_group": "P6_3/mmc", "lattice_lengths_A": [2.728, 2.728, 4.315], "face": "(10-10)", "cells_in_the_ending": 1, "outer_planes_before_relaxing": "Os, Os at 0.8 Å, Os at 2.4 Å", "bare_work_function_eV": 5.22}, "film": {"formula": "MoGe2", "space_group": "Pnma", "lattice_lengths_A": [6.334, 3.451, 8.56], "face": "(100)", "cells_in_the_ending": 1, "outer_planes_before_relaxing": "Ge, Ge at 0.5 Å, Mo₂ at 1.2 Å, Ge at 1.9 Å", "on_the_relaxed_bare_face": "each element's outermost atom lies at a depth of 0.0 Å for Ge and 1.1 Å for Mo", "note": "The lattice lengths are the unstrained crystal's, and the bare levels the strained film's.", "bare_work_function_eV": 4.92}, "fit": "2 cells of MoGe₂(100) on 5 of Os(10-10), with [010] along [2-423], in 58.9 Å² and 98 atoms; the film is strained by +1.7% and −2.0% in the plane and +0.2% along its normal", "values": {"work_of_separation_J_per_m2": 4.24, "shortest_distance_across_A": 2.4, "contact_potential_eV": -0.3}, "standard_errors": {}, "definitions": {"work_of_separation_J_per_m2": "The energy to part the interface into two relaxed slabs, with the film still strained.", "shortest_distance_across_A": "The shortest distance between an atom of the substrate and one of the film.", "contact_potential_eV": "The film's work function less the substrate's, on the bare faces that join."}, "search": ["the learned potential PET-MAD, with D3's dispersion, relaxed 32 placings, and has a work of separation of 3.89 J/m² for this one", "Os ends, before relaxing and in one cell of its face, in Os, Os at 0.8 Å, Os at 2.4 Å", "MoGe₂ ends, before relaxing and in one cell of its face, in Ge, Ge at 0.5 Å, Mo₂ at 1.2 Å, Ge at 1.9 Å"], "other_endings": [], "bonding": "shortest distance across 2.40 Å (Ge–Os, the film's atom first); contacts within 1.17 times their covalent radii and 0.7 Å of both atoms' shortest: Ge–Os 20.4 per nm² at 2.40–2.74 Å, Mo–Os 5.1 per nm² at 2.60–3.13 Å", "structure": {"cell_A": [[-5.457, 4.315, 0.0], [-2.728, -8.63, 0.0], [0.0, 0.0, 38.4]], "symbols": "Os Os Os Os Os Os Os Os Os Os Os Os Os Os Os Os Os Os Os Os Os Os Os Os Os Os Os Os Os Os Os Os Os Os Os Os Os Os Os Os Os Os Os Os Os Os Os Os Os Os Ge Ge Mo Mo Ge Ge Ge Ge Mo Mo Ge Ge Ge Ge Mo Mo Ge Ge Ge Ge Mo Mo Ge Ge Ge Ge Mo Mo Ge Ge Ge Ge Mo Mo Ge Ge Ge Ge Mo Mo Ge Ge Ge Ge Mo Mo Ge Ge", "substrate_atoms": 50, "positions_from_the_learned_potential_A": [[-2.72, -1.08, 7.64], [-4.09, -3.24, 8.3], [-4.09, -1.08, 9.86], [-5.46, -3.24, 10.65], [-2.73, -1.08, 12.25], [-4.09, -3.23, 13.02], [-4.1, -1.07, 14.63], [-5.44, -3.23, 15.39], [-2.77, -1.04, 16.96], [-4.11, -3.25, 17.72], [-5.45, -5.39, 7.64], [-4.09, 1.08, 8.3], [-6.82, -5.39, 9.86], [-5.46, 1.08, 10.65], [-5.46, -5.39, 12.25], [-4.1, 1.08, 13.03], [-4.1, 3.23, 14.62], [-5.45, 1.08, 15.41], [-5.44, -5.45, 16.91], [-4.06, 1.12, 17.85], [-5.45, 3.24, 7.64], [-1.36, -3.24, 8.3], [-1.36, -1.08, 9.86], [-2.73, -3.24, 10.65], [-5.46, 3.24, 12.25], [-1.36, -3.24, 13.04], [-1.35, -1.09, 14.63], [-2.74, -3.23, 15.41], [-5.44, 3.23, 16.96], [-1.43, -3.16, 17.71], [-2.72, -5.39, 7.64], [-4.09, -7.55, 8.3], [-4.09, -5.39, 9.86], [-2.73, 1.08, 10.65], [-2.73, -5.39, 12.25], [-1.37, 1.08, 13.03], [-4.08, -5.4, 14.62], [-2.73, 1.07, 15.36], [-2.74, -5.38, 16.96], [-1.37, 1.02, 17.71], [-5.45, -1.08, 7.64], [-6.82, -3.24, 8.3], [-6.82, -1.08, 9.86], [-2.73, -7.55, 10.65], [-5.46, -1.08, 12.25], [-6.82, -3.23, 13.03], [-6.82, -1.07, 14.65], [-2.73, -7.55, 15.39], [-5.45, -1.05, 16.99], [-6.77, -3.27, 17.63], [-2.6, 1.36, 30.76], [-4.93, -1.42, 30.51], [-6.53, -3.26, 29.66], [-2.42, -1.1, 29.74], [-3.56, -7.87, 29.02], [-4.11, -3.07, 28.6], [-4.01, -0.31, 27.82], [-7.25, -4.11, 27.33], [-5.67, -2.25, 26.57], [-1.58, -0.1, 26.59], [-3.16, -1.95, 25.87], [-5.37, -4.62, 25.44], [-2.73, 1.27, 24.63], [-4.94, -1.39, 24.18], [-6.53, -3.25, 23.44], [-2.43, -1.09, 23.46], [-3.59, -7.87, 22.73], [-4.07, -3.03, 22.29], [-3.94, -0.25, 21.49], [-7.3, -4.14, 21.03], [-5.62, -2.31, 20.32], [-1.59, 0.01, 20.21], [-3.09, -1.86, 19.45], [-5.45, -4.72, 19.28], [-5.33, 3.52, 30.76], [-2.2, -3.58, 30.51], [-3.8, -5.41, 29.66], [-5.15, 1.06, 29.74], [-6.29, -5.71, 29.02], [-6.83, -0.91, 28.6], [-1.28, -2.47, 27.82], [-4.52, -6.27, 27.33], [-2.94, -4.41, 26.57], [-4.31, 2.05, 26.59], [-5.89, 0.21, 25.87], [-2.64, -6.77, 25.44], [-5.46, 3.43, 24.63], [-2.2, -3.55, 24.18], [-3.8, -5.41, 23.45], [-5.16, 1.06, 23.46], [-6.32, -5.7, 22.75], [-6.8, -0.87, 22.28], [-1.23, -2.4, 21.45], [-4.55, -6.23, 21.08], [-2.91, -4.3, 20.32], [-4.3, 2.02, 20.3], [-5.76, 0.0, 19.49], [-2.63, -6.57, 19.4]], "relaxed_positions_A": [[-2.72, -1.08, 7.64], [-4.09, -3.24, 8.3], [-4.09, -1.08, 9.86], [-5.46, -3.24, 10.65], [-2.73, -1.08, 12.25], [-4.09, -3.23, 13.03], [-4.09, -1.07, 14.65], [-5.45, -3.22, 15.38], [-2.76, -1.04, 17.0], [-4.11, -3.25, 17.69], [-5.45, -5.39, 7.64], [-4.09, 1.08, 8.3], [-6.82, -5.39, 9.86], [-5.46, 1.08, 10.65], [-5.46, -5.39, 12.25], [-4.09, 1.08, 13.03], [-4.1, 3.23, 14.63], [-5.45, 1.08, 15.39], [-5.44, -5.45, 16.91], [-4.08, 1.12, 17.83], [-5.45, 3.24, 7.64], [-1.36, -3.24, 8.3], [-1.36, -1.08, 9.86], [-2.73, -3.24, 10.65], [-5.46, 3.24, 12.25], [-1.36, -3.24, 13.03], [-1.35, -1.09, 14.65], [-2.74, -3.24, 15.4], [-5.46, 3.22, 16.97], [-1.42, -3.18, 17.7], [-2.72, -5.39, 7.64], [-4.09, -7.55, 8.3], [-4.09, -5.39, 9.86], [-2.73, 1.08, 10.65], [-2.73, -5.39, 12.25], [-1.37, 1.07, 13.03], [-4.09, -5.4, 14.62], [-2.73, 1.07, 15.38], [-2.74, -5.39, 16.95], [-1.35, 1.03, 17.7], [-5.45, -1.08, 7.64], [-6.82, -3.24, 8.3], [-6.82, -1.08, 9.86], [-2.73, -7.55, 10.65], [-5.46, -1.08, 12.25], [-6.82, -3.23, 13.02], [-6.82, -1.07, 14.65], [-2.72, -7.55, 15.38], [-5.45, -1.03, 16.98], [-6.77, -3.24, 17.61], [-2.61, 1.34, 30.82], [-4.94, -1.44, 30.56], [-6.54, -3.28, 29.72], [-2.43, -1.12, 29.8], [-3.57, -7.89, 29.08], [-4.12, -3.09, 28.65], [-4.02, -0.33, 27.88], [-7.26, -4.14, 27.38], [-5.68, -2.28, 26.63], [-1.59, -0.13, 26.65], [-3.17, -1.97, 25.93], [-5.38, -4.64, 25.5], [-2.74, 1.24, 24.69], [-4.95, -1.42, 24.23], [-6.54, -3.28, 23.47], [-2.45, -1.12, 23.49], [-3.61, -7.9, 22.76], [-4.08, -3.06, 22.35], [-3.98, -0.31, 21.5], [-7.34, -4.17, 21.03], [-5.62, -2.34, 20.39], [-1.6, 0.0, 20.11], [-3.1, -1.93, 19.48], [-5.47, -4.7, 19.3], [-5.34, 3.49, 30.82], [-2.21, -3.6, 30.56], [-3.81, -5.44, 29.72], [-5.16, 1.04, 29.8], [-6.3, -5.74, 29.08], [-6.84, -0.93, 28.65], [-1.29, -2.49, 27.88], [-4.53, -6.29, 27.38], [-2.95, -4.43, 26.63], [-4.32, 2.03, 26.65], [-5.9, 0.19, 25.93], [-2.65, -6.8, 25.5], [-5.47, 3.4, 24.69], [-2.21, -3.58, 24.22], [-3.81, -5.44, 23.48], [-5.17, 1.03, 23.49], [-6.34, -5.74, 22.76], [-6.8, -0.9, 22.33], [-1.26, -2.45, 21.48], [-4.57, -6.26, 21.07], [-2.9, -4.31, 20.37], [-4.36, 1.98, 20.26], [-5.76, -0.07, 19.45], [-2.62, -6.55, 19.39]], "largest_force_eV_per_A": 0.009}, "run_times": ["structure search with the learned potential PET-MAD and D3 (98 atoms): 132 s on 16 vCPUs (AMD EPYC).", "r²SCAN+rVV10 relaxation of a slab in our DFT code, 3 runs (48 to 98 atoms): 57 to 475 s each on 16 vCPUs (AMD EPYC, Intel Xeon).", "r²SCAN+rVV10 single point of a slab in our DFT code, 3 runs (48 to 98 atoms): 54 to 423 s each on 16 vCPUs (AMD EPYC, Intel Xeon)."]}